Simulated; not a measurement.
{"material": "TiSb on 3C-SiC(001)", "family": "contacts to silicon carbide", "design": {"semiconductor": "3C-SiC", "face": "(001)", "contact": "TiSb"}, "name": "TiSb on 3C-SiC(001)", "semiconductor": "3C-SiC", "semiconductor_face": "(001)", "contact": "TiSb", "contact_structure": "relaxed from COD 1531830", "contact_space_group": "P6_3/mmc", "spin": "none, so any magnetic order is left out", "terminating_element": null, "segregated_element": null, "method": "Periodic cells of alternating semiconductor and contact, each with two interfaces and its own orientation of the contact, which takes the strain. The learned potential PET-MAD chose each cell's endings and arrangement. Our DFT code then relaxed all but the semiconductor's middle in r²SCAN (PAW, 480 eV). A barrier joins r²SCAN's Fermi level to the bulk's HSE06 band edges through the electrostatic potential in that middle, with spin–orbit coupling in the valence edge. It and the interface energy are means of the cell's two interfaces. The interface energy is against the bulk semiconductor and the strained contact, whose strain energy is the learned potential's, at the chemical potentials given, which are in the middle of any range that is left free, and against the pure element for any added atoms. That with no reservoir has each cell at the potentials that favour it least, of those that the two crystals allow. A relaxation has settled once its forces are under 0.12 eV/Å and the next step promises under 0.03 eV, or once they are under 0.35 eV/Å and two steps have gained under 0.03 eV.", "check_against_measurements": {"summary": "This method failed its comparison with measurements on such contacts. Against 8 published barriers of cleanly laid or reacted contacts on bare 6H-SiC, it was 0.39 eV off (root mean square), and 0.18 eV too high on average. Seven more, on oxygen-covered 3C-SiC, were 0.71 eV too low. Over all 15, the difference between two contacts was 0.51 eV off, which is worse than the 0.41 eV of predicting none, and had the right sign in only 12 of 23 pairs that differ by 0.2 eV or more. Most compounds, and interface energies, are unchecked. The calculated gaps are 0.11 to 0.14 eV under the measured ones in Hara's thesis (Kyoto University). So these values are this method's, and aren't known to be a real contact's.", "properties": {}}, "notes": ["with one cell, the barrier is that of the arrangement found, and another search could give a different one", "every interface is clean and at 0 K; the search lets the outer 3 to 4 Å of each crystal mix, which for a reactive metal can take up most or all of the contact, as that may be only 11 Å thick", "the search is short and can miss the lowest arrangement, and the barriers have no image lowering or band bending", "the k-mesh is shifted to leave out the zone's centre, so states at a band's very edge aren't sampled; a negative barrier means that the Fermi level lies in the band, and its size is rough", "VASP supplied the band edges' small steps from the k-mesh to the true extrema, and the spin–orbit shift"], "caution": "Some of these results are doubtful; see the notes after them.", "electron_barrier_eV": 0.4, "hole_barrier_eV": 1.83, "hse06_band_gap_eV": 2.22, "interface_energy_J_per_m2": 1.95, "interface_energy_with_no_reservoir_J_per_m2": 2.47, "values_are": "means over the cells", "cells_without_a_result": 0, "barrier_standard_error_eV": 0.41, "barrier_standard_error_is": "from the difference between a cell's two interfaces", "chemical_potentials_against_the_elements_eV": {"Si": -0.36, "C": -0.36, "Ti": -0.58, "Sb": -0.58}, "cells": [{"contact_face": "(10-10)", "contact_strains_percent": [1.2, -0.4], "area_angstrom2": 75.8, "formula": "C79Sb24Si80Ti32", "electron_barrier_eV": 0.4, "hole_barrier_eV": 1.83, "interface_energy_J_per_m2": 1.95, "rough_electron_barriers_at_the_semiconductors_upper_and_lower_faces_from_the_field_in_its_middle_eV": [0.81, -0.02], "k_mesh": [4, 2, 1], "largest_force_eV_per_angstrom": 0.129, "relaxation_settled": true, "thickest_mixed_layer_angstrom": 0.0, "contact_atoms": 56, "contact_atoms_over_3.6_angstrom_from_the_semiconductors": 37, "structure_from_the_learned_potential": {"lattice_angstrom": [[6.157, 0.0, 0.0], [0.0, 12.314, 0.0], [1.622, -3.313, 38.197]], "species": ["Sb", "Sb", "Sb", "Sb", "Sb", "Sb", "Ti", "Ti", "Ti", "Ti", "Ti", "Ti", "Ti", "Si", "Si", "Si", "Si", "Si", "Si", "Si", "Si", "C", "C", "C", "C", "C", "C", "C", "C", "Si", "Si", "Si", "Si", "Si", "Si", "Si", "Si", "C", "C", "C", "C", "C", "C", "C", "C", "Si", "Si", "Si", "Si", "Si", "Si", "Si", "Si", "C", "C", "C", "C", "C", "C", "C", "C", "Si", "Si", "Si", "Si", "Si", "Si", "Si", "Si", "C", "C", "C", "C", "C", "C", "C", "C", "Si", "Si", "Si", "Si", "Si", "Si", "Si", "Si", "C", "C", "C", "C", "C", "C", "C", "C", "Si", "Si", "Si", "Si", "Si", "Si", "Si", "Si", "C", "C", "C", "C", "C", "C", "C", "C", "Si", "Si", "Si", "Si", "Si", "Si", "Si", "Si", "C", "C", "C", "C", "C", "C", "C", "C", "Si", "Si", "Si", "Si", "Si", "Si", "Si", "Si", "C", "C", "C", "C", "C", "C", "C", "C", "Si", "Si", "Si", "Si", "Si", "Si", "Si", "Si", "C", "C", "C", "C", "C", "C", "C", "C", "Si", "Si", "Si", "Si", "Si", "Si", "Si", "Si", "C", "C", "C", "C", "C", "C", "C", "Ti", "Ti", "Ti", "Ti", "Ti", "Ti", "Ti", "Sb", "Sb", "Sb", "Sb", "Sb", "Sb", "Ti", "Ti", "Ti", "Ti", "Ti", "Ti", "Sb", "Sb", "Sb", "Sb", "Sb", "Sb", "Ti", "Ti", "Ti", "Ti", "Ti", "Ti", "Sb", "Sb", "Sb", "Sb", "Sb", "Sb", "Ti", "Ti", "Ti", "Ti", "Ti", "Ti"], "cartesian_positions_angstrom": [[1.246, 2.072, -14.535], [1.246, 10.259, -14.541], [1.306, 6.178, -14.511], [4.824, 12.317, -13.652], [4.652, 4.058, -13.426], [4.665, 8.273, -13.431], [3.108, 1.81, -12.586], [3.109, 10.512, -12.588], [0.009, 3.042, -11.334], [3.058, 6.17, -12.32], [6.071, 6.167, -11.934], [6.166, 9.286, -11.33], [6.118, 12.32, -11.27], [1.84, 1.567, -10.357], [1.768, 4.769, -10.388], [1.767, 7.557, -10.386], [4.32, 1.586, -10.331], [1.841, 10.756, -10.358], [4.398, 4.793, -10.33], [4.4, 7.531, -10.33], [4.32, 10.737, -10.331], [1.538, 0.005, -9.306], [4.631, 0.005, -9.302], [1.528, 9.183, -9.33], [1.529, 3.142, -9.332], [4.63, 9.177, -9.31], [4.629, 3.147, -9.311], [1.533, 6.162, -9.148], [4.603, 6.161, -9.084], [3.082, 0.004, -8.188], [0.006, 3.117, -8.192], [0.007, 0.003, -8.194], [3.074, 9.206, -8.194], [0.006, 9.204, -8.19], [3.073, 3.118, -8.194], [0.001, 6.161, -8.102], [3.059, 6.162, -8.062], [3.08, 10.767, -7.124], [0.002, 10.768, -7.128], [0.002, 1.552, -7.129], [3.079, 1.555, -7.124], [0.003, 4.606, -7.057], [0.004, 7.714, -7.056], [3.069, 7.724, -7.045], [3.069, 4.598, -7.047], [4.62, 10.773, -6.008], [4.62, 1.546, -6.008], [1.54, 10.774, -6.007], [1.54, 1.544, -6.006], [4.618, 4.607, -5.973], [4.618, 7.711, -5.972], [1.534, 4.605, -5.964], [1.534, 7.714, -5.963], [1.539, 0.001, -4.923], [1.538, 3.066, -4.898], [1.538, 6.159, -4.898], [1.538, 9.253, -4.897], [4.618, 0.002, -4.924], [4.618, 3.069, -4.902], [4.617, 6.159, -4.902], [4.618, 9.249, -4.901], [3.079, 9.236, -3.81], [3.079, 0.0, -3.81], [3.079, 3.079, -3.81], [3.079, 6.157, -3.81], [6.157, 9.236, -3.81], [6.157, 0.0, -3.81], [6.157, 3.079, -3.81], [0.0, 6.157, -3.81], [3.079, 10.775, -2.721], [3.079, 1.539, -2.721], [3.079, 4.618, -2.721], [3.079, 7.696, -2.721], [6.157, 10.775, -2.721], [6.157, 1.539, -2.721], [6.157, 4.618, -2.721], [0.0, 7.696, -2.721], [4.618, 7.696, -1.633], [4.618, 10.775, -1.633], [4.618, 1.539, -1.633], [4.618, 4.618, -1.633], [1.539, 7.696, -1.633], [1.539, 10.775, -1.633], [1.539, 1.539, -1.633], [1.539, 4.618, -1.633], [4.618, 9.236, -0.544], [4.618, 0.0, -0.544], [4.618, 3.079, -0.544], [4.618, 6.157, -0.544], [1.539, 9.236, -0.544], [1.539, 0.0, -0.544], [1.539, 3.079, -0.544], [1.539, 6.157, -0.544], [0.0, 6.157, 0.544], [0.0, 9.236, 0.544], [0.0, 0.0, 0.544], [0.0, 3.079, 0.544], [3.079, 6.157, 0.544], [3.079, 9.236, 0.544], [3.079, 0.0, 0.544], [3.079, 3.079, 0.544], [0.0, 7.696, 1.633], [0.0, 10.775, 1.633], [0.0, 1.539, 1.633], [0.0, 4.618, 1.633], [3.079, 7.696, 1.633], [3.079, 10.775, 1.633], [3.079, 1.539, 1.633], [3.079, 4.618, 1.633], [1.539, 4.618, 2.721], [1.539, 7.696, 2.721], [1.539, 10.775, 2.721], [1.539, 1.539, 2.721], [4.618, 4.618, 2.721], [4.618, 7.696, 2.721], [4.618, 10.775, 2.721], [4.618, 1.539, 2.721], [1.539, 6.157, 3.81], [1.539, 9.236, 3.81], [1.539, 0.0, 3.81], [1.539, 3.079, 3.81], [4.618, 6.157, 3.81], [4.618, 9.236, 3.81], [4.618, 0.0, 3.81], [4.618, 3.079, 3.81], [3.079, 3.072, 4.892], [3.079, 6.17, 4.898], [3.079, 9.233, 4.922], [3.079, -0.017, 4.905], [6.157, 3.069, 4.882], [6.157, 6.178, 4.888], [6.157, 9.241, 4.921], [0.0, -0.013, 4.909], [6.157, 4.627, 5.92], [3.079, 4.625, 5.958], [3.08, 1.525, 5.973], [0.001, 1.531, 5.976], [-0.0, 7.701, 6.012], [3.08, 10.768, 6.028], [3.079, 7.691, 6.025], [6.157, 10.774, 6.034], [1.512, 4.63, 7.004], [4.645, 4.627, 7.006], [4.615, 1.524, 7.06], [1.545, 1.526, 7.057], [1.532, 7.689, 7.128], [4.625, 7.69, 7.129], [1.546, 10.772, 7.143], [4.614, 10.772, 7.147], [1.525, 3.102, 8.062], [4.636, 3.098, 8.067], [1.5, 6.104, 8.161], [4.65, 6.104, 8.16], [1.538, 0.03, 8.206], [4.621, 0.03, 8.214], [1.539, 9.22, 8.244], [4.622, 9.22, 8.248], [3.075, 3.335, 9.109], [6.167, 3.03, 9.154], [3.075, 5.935, 9.199], [3.075, 0.139, 9.328], [0.008, 0.018, 9.342], [6.154, 6.072, 9.333], [3.078, 9.177, 9.377], [0.007, 9.213, 9.384], [3.059, 1.84, 10.282], [3.064, 7.471, 10.335], [3.07, 10.853, 10.378], [6.134, 4.401, 10.369], [6.163, 1.565, 10.385], [0.007, 7.626, 10.408], [6.187, 10.786, 10.421], [4.63, 2.478, 11.392], [1.53, 2.355, 11.534], [4.592, 7.376, 11.64], [1.555, 7.372, 11.696], [1.575, 10.974, 11.742], [4.597, 10.901, 11.66], [6.166, 4.936, 12.233], [3.104, 4.858, 12.698], [3.26, 0.658, 13.063], [3.129, 9.13, 13.182], [-0.093, 2.769, 14.043], [-0.073, 11.065, 14.2], [6.094, 7.026, 14.169], [4.598, 4.881, 15.31], [4.626, 9.034, 15.556], [4.636, 0.797, 15.553], [1.558, 4.87, 15.082], [1.505, 9.022, 15.346], [1.536, 0.824, 15.17], [2.965, 2.871, 16.502], [2.974, 6.901, 16.491], [2.948, 11.1, 16.582], [6.297, 4.89, 17.594], [6.265, 9.015, 17.778], [6.352, 0.81, 17.712], [4.648, 6.898, 18.665], [4.652, 11.124, 18.714], [4.652, 2.856, 18.674], [1.565, 6.933, 19.024], [1.575, 11.048, 19.109], [1.556, 2.898, 19.057], [3.244, 4.9, 20.075], [3.283, 8.99, 20.024], [3.221, 0.831, 20.083], [6.003, 6.953, 21.204], [5.998, 11.069, 21.245], [5.999, 2.86, 21.24], [4.558, 9.004, 22.646], [4.587, 0.802, 22.646], [4.596, 4.923, 22.646], [1.579, 9.008, 22.119], [1.535, 0.808, 22.254], [1.535, 4.913, 22.233]]}, "structure_relaxed_in_r2scan": {"lattice_angstrom": [[6.157, 0.0, 0.0], [0.0, 12.314, 0.0], [1.561, -3.327, 38.182]], "species": ["Sb", "Sb", "Sb", "Sb", "Sb", "Sb", "Ti", "Ti", "Ti", "Ti", "Ti", "Ti", "Ti", "Si", "Si", "Si", "Si", "Si", "Si", "Si", "Si", "C", "C", "C", "C", "C", "C", "C", "C", "Si", "Si", "Si", "Si", "Si", "Si", "Si", "Si", "C", "C", "C", "C", "C", "C", "C", "C", "Si", "Si", "Si", "Si", "Si", "Si", "Si", "Si", "C", "C", "C", "C", "C", "C", "C", "C", "Si", "Si", "Si", "Si", "Si", "Si", "Si", "Si", "C", "C", "C", "C", "C", "C", "C", "C", "Si", "Si", "Si", "Si", "Si", "Si", "Si", "Si", "C", "C", "C", "C", "C", "C", "C", "C", "Si", "Si", "Si", "Si", "Si", "Si", "Si", "Si", "C", "C", "C", "C", "C", "C", "C", "C", "Si", "Si", "Si", "Si", "Si", "Si", "Si", "Si", "C", "C", "C", "C", "C", "C", "C", "C", "Si", "Si", "Si", "Si", "Si", "Si", "Si", "Si", "C", "C", "C", "C", "C", "C", "C", "C", "Si", "Si", "Si", "Si", "Si", "Si", "Si", "Si", "C", "C", "C", "C", "C", "C", "C", "C", "Si", "Si", "Si", "Si", "Si", "Si", "Si", "Si", "C", "C", "C", "C", "C", "C", "C", "Ti", "Ti", "Ti", "Ti", "Ti", "Ti", "Ti", "Sb", "Sb", "Sb", "Sb", "Sb", "Sb", "Ti", "Ti", "Ti", "Ti", "Ti", "Ti", "Sb", "Sb", "Sb", "Sb", "Sb", "Sb", "Ti", "Ti", "Ti", "Ti", "Ti", "Ti", "Sb", "Sb", "Sb", "Sb", "Sb", "Sb", "Ti", "Ti", "Ti", "Ti", "Ti", "Ti"], "cartesian_positions_angstrom": [[1.381, 2.06, -14.596], [1.382, 10.249, -14.601], [1.429, 6.162, -14.541], [4.888, 12.309, -13.664], [4.615, 4.036, -13.438], [4.615, 8.279, -13.446], [3.134, 1.778, -12.549], [3.131, 10.534, -12.549], [0.038, 2.983, -11.398], [3.082, 6.16, -12.24], [6.061, 6.159, -12.035], [6.195, 9.334, -11.404], [6.1, 12.316, -11.23], [1.847, 1.555, -10.386], [1.765, 4.764, -10.413], [1.765, 7.554, -10.413], [4.335, 1.572, -10.344], [1.846, 10.761, -10.386], [4.422, 4.81, -10.338], [4.423, 7.506, -10.338], [4.335, 10.744, -10.345], [1.54, 0.001, -9.29], [4.632, 0.001, -9.282], [1.531, 9.179, -9.338], [1.532, 3.137, -9.338], [4.63, 9.162, -9.326], [4.63, 3.155, -9.326], [1.529, 6.159, -9.151], [4.605, 6.158, -9.069], [3.08, 0.001, -8.191], [0.01, 3.114, -8.203], [0.009, 0.001, -8.19], [3.071, 9.202, -8.211], [0.009, 9.201, -8.202], [3.072, 3.115, -8.21], [0.005, 6.158, -8.098], [3.054, 6.159, -8.064], [3.082, 10.763, -7.123], [0.003, 10.764, -7.125], [0.004, 1.552, -7.125], [3.081, 1.554, -7.122], [0.005, 4.603, -7.055], [0.006, 7.713, -7.053], [3.068, 7.724, -7.048], [3.069, 4.594, -7.048], [4.622, 10.768, -6.011], [4.622, 1.547, -6.011], [1.54, 10.766, -6.01], [1.54, 1.548, -6.009], [4.621, 4.605, -5.978], [4.62, 7.71, -5.978], [1.533, 4.6, -5.967], [1.533, 7.715, -5.966], [1.54, -0.0, -4.925], [1.54, 3.067, -4.894], [1.539, 6.157, -4.9], [1.54, 9.249, -4.894], [4.618, 0.0, -4.925], [4.618, 3.07, -4.899], [4.617, 6.158, -4.904], [4.618, 9.245, -4.899], [3.079, 9.236, -3.81], [3.079, 0.0, -3.81], [3.079, 3.079, -3.81], [3.079, 6.157, -3.81], [6.157, 9.236, -3.81], [6.157, 0.0, -3.81], [6.157, 3.079, -3.81], [0.0, 6.157, -3.81], [3.079, 10.775, -2.721], [3.079, 1.539, -2.721], [3.079, 4.618, -2.721], [3.079, 7.696, -2.721], [6.157, 10.775, -2.721], [6.157, 1.539, -2.721], [6.157, 4.618, -2.721], [0.0, 7.696, -2.721], [4.618, 7.696, -1.633], [4.618, 10.775, -1.633], [4.618, 1.539, -1.633], [4.618, 4.618, -1.633], [1.539, 7.696, -1.633], [1.539, 10.775, -1.633], [1.539, 1.539, -1.633], [1.539, 4.618, -1.633], [4.618, 9.236, -0.544], [4.618, 0.0, -0.544], [4.618, 3.079, -0.544], [4.618, 6.157, -0.544], [1.539, 9.236, -0.544], [1.539, 0.0, -0.544], [1.539, 3.079, -0.544], [1.539, 6.157, -0.544], [0.0, 6.157, 0.544], [0.0, 9.236, 0.544], [0.0, 0.0, 0.544], [0.0, 3.079, 0.544], [3.079, 6.157, 0.544], [3.079, 9.236, 0.544], [3.079, 0.0, 0.544], [3.079, 3.079, 0.544], [0.0, 7.696, 1.633], [0.0, 10.775, 1.633], [0.0, 1.539, 1.633], [0.0, 4.618, 1.633], [3.079, 7.696, 1.633], [3.079, 10.775, 1.633], [3.079, 1.539, 1.633], [3.079, 4.618, 1.633], [1.539, 4.618, 2.721], [1.539, 7.696, 2.721], [1.539, 10.775, 2.721], [1.539, 1.539, 2.721], [4.618, 4.618, 2.721], [4.618, 7.696, 2.721], [4.618, 10.775, 2.721], [4.618, 1.539, 2.721], [1.539, 6.157, 3.81], [1.539, 9.236, 3.81], [1.539, 0.0, 3.81], [1.539, 3.079, 3.81], [4.618, 6.157, 3.81], [4.618, 9.236, 3.81], [4.618, 0.0, 3.81], [4.618, 3.079, 3.81], [3.078, 3.078, 4.897], [3.078, 6.172, 4.897], [3.078, 9.232, 4.926], [3.079, -0.01, 4.91], [6.157, 3.074, 4.887], [6.157, 6.182, 4.886], [6.157, 9.238, 4.92], [-0.0, -0.014, 4.912], [6.157, 4.634, 5.92], [3.079, 4.633, 5.958], [3.078, 1.531, 5.98], [0.001, 1.532, 5.974], [0.0, 7.702, 6.009], [3.078, 10.774, 6.024], [3.077, 7.688, 6.025], [6.157, 10.772, 6.033], [1.511, 4.632, 7.008], [4.646, 4.63, 7.008], [4.618, 1.532, 7.067], [1.539, 1.533, 7.069], [1.528, 7.691, 7.126], [4.628, 7.691, 7.124], [1.545, 10.775, 7.145], [4.612, 10.777, 7.145], [1.52, 3.108, 8.07], [4.64, 3.105, 8.067], [1.5, 6.107, 8.161], [4.652, 6.108, 8.159], [1.537, 0.034, 8.218], [4.62, 0.035, 8.221], [1.539, 9.223, 8.236], [4.622, 9.222, 8.232], [3.081, 3.335, 9.112], [6.159, 3.067, 9.17], [3.077, 5.952, 9.183], [3.077, 0.12, 9.328], [0.0, 0.038, 9.355], [6.152, 6.066, 9.349], [3.081, 9.163, 9.349], [0.001, 9.226, 9.361], [3.078, 1.833, 10.289], [3.077, 7.464, 10.332], [3.079, 10.814, 10.37], [6.141, 4.423, 10.385], [6.157, 1.604, 10.386], [0.001, 7.662, 10.394], [6.163, 10.793, 10.419], [4.622, 2.447, 11.45], [1.535, 2.388, 11.494], [4.61, 7.415, 11.666], [1.548, 7.394, 11.671], [1.569, 10.896, 11.702], [4.595, 10.843, 11.697], [6.16, 4.968, 12.24], [3.079, 4.873, 12.757], [3.119, 0.615, 13.047], [3.067, 9.093, 13.223], [-0.018, 2.761, 14.036], [-0.008, 11.036, 14.218], [6.144, 7.019, 14.192], [4.609, 4.864, 15.251], [4.633, 8.995, 15.48], [4.627, 0.792, 15.406], [1.54, 4.859, 15.225], [1.512, 8.989, 15.467], [1.53, 0.801, 15.349], [3.062, 2.854, 16.496], [3.058, 6.88, 16.512], [3.052, 11.072, 16.57], [6.182, 4.868, 17.626], [6.165, 8.984, 17.794], [6.192, 0.787, 17.723], [4.625, 6.867, 18.82], [4.62, 11.082, 18.861], [4.62, 2.847, 18.831], [1.541, 6.91, 18.9], [1.547, 11.036, 18.948], [1.533, 2.85, 18.884], [3.095, 4.868, 20.037], [3.184, 8.965, 19.984], [3.095, 0.807, 20.044], [6.088, 6.918, 21.201], [6.087, 11.054, 21.226], [6.099, 2.829, 21.222], [4.588, 8.984, 22.518], [4.581, 0.773, 22.461], [4.584, 4.888, 22.447], [1.574, 8.986, 22.161], [1.53, 0.786, 22.351], [1.528, 4.874, 22.339]]}}], "notes_on_the_results": {"notes": ["at electron barriers under 0.02 eV the Fermi level is inside r²SCAN's own conduction band, whose electrons may hold the barrier up", "the search could add or remove atoms at the chemical potentials given, as if from a reservoir, and the interface energy includes what that gained; had the two crystals been their only source, with pure elements left over, the same cells would give 2.47 J/m², or less if those elements reacted in turn"]}, "run_times": ["structure search with the learned potential PET-MAD (215 atoms): 1,314 s on 16 vCPUs (AMD EPYC).", "r²SCAN relaxation in our DFT code (215 atoms): 514 s on 16 vCPUs (Intel Xeon).", "r²SCAN single point in our DFT code (215 atoms): 1,846 s on 16 vCPUs (Intel Xeon)."]}